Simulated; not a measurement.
{"formula": "AgSbTe2", "space_group": "R-3m", "property": "band gap", "method": {"name": "HSE06, without phonons or spin–orbit coupling, but for the values that name the coupling", "program": "dft", "known_error": "In our tests HSE06 closed several narrow gaps, of up to 0.3 eV, and an optical one of 0.75 eV. A zero can also be false where the real crystal has a lower symmetry."}, "notes": ["The calculation keeps the crystal's symmetry, so it could miss a gap that needs orbitals or charges to order, or atoms to pair.", "The remaining notes are on the crystal's structure and ground state.", "r²SCAN+rVV10 puts Cu's and Ag's filled d levels too high, so such a compound's gap is typically 0.6 to 1.1 eV too narrow, and can close."], "caution": "The crystal's structure or ground state is in some doubt; see the notes after the results.", "structure": {"cell": {"a": 4.314, "c": 20.698}, "sites": [["Ag", "3a", 0, 0, 0], ["Sb", "3b", 0, 0, 0.5], ["Te", "6c", 0, 0, 0.2541]], "relaxed_in": "r²SCAN+rVV10", "starting_structure": "a guess, made by putting other elements into another crystal's structure, and relaxing or resizing it with learned potentials"}, "values": {"band_gap_eV": 0.0, "band_gap_with_spin_orbit_eV": 0.0}, "measured": ["Measured on AgSbTe2 (Fm-3m): band gap 0.01 eV (very narrow gap, indirect).", "Measured on AgSbTe2 (alloy, Fm-3m): band gap 0.3 eV (optical reflectance).", "Measured on AgSbTe2 (alloy, Fm-3m): band gap 0.38 eV (infrared diffuse reflectance edge)."], "ground_state": {"method": "r²SCAN+rVV10", "program": "dft", "energy_above_hull_meV_per_atom": 11, "band_gap_eV": 0.0, "band_gap_with_spin_orbit_eV": 0.0, "magnetic_order": "none"}, "notes_on_the_results": {"notes": ["The valence and conduction bands overlap, by at least 0.22 eV.", "When HSE06 is made self-consistent with spin–orbit coupling, any gap is still under 0.05 eV.", "The remaining notes are on the crystal's structure and ground state.", "The crystal's relaxation moved far from the starting structure.", "The crystal's relaxation began in space group C2/c with 16 atoms in the primitive cell, and ended within 0.03 Å of the higher symmetry of space group R-3m."]}, "run_times": {"this_property": ["HSE06 single point with band energies (4 atoms, 196 k-points, bands at 9 k-points): 14 s on 16 vCPUs (AMD EPYC).", "HSE06 single point (4 atoms, 196 k-points): 7 s on 16 vCPUs (AMD EPYC).", "HSE06+SOC single point with band energies (4 atoms, 196 k-points, bands at 3 k-points): 2.2 min on 16 vCPUs (AMD EPYC).", "Together these used 41 vCPU-minutes."]}}